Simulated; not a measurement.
{"formula": "BaSrPd2", "space_group": "Amm2", "property": "relaxed structure and formation energy", "method": {"name": "r²SCAN", "program": "dft", "known_error": "On alloys and other crystals with few anions or none in our tests, it missed measured formation enthalpies by 0.05 eV per atom and volumes by 1.5% on average. Its competing phases and elements may have used any of our builds. Put on one zero, their energies agreed within 0.13 meV per atom in nine of ten, but about one magnetic run in fifty ended in another state."}, "notes": ["A learned potential took the relaxation's first steps, and DFT finished it. No distortion of lower symmetry was looked for, except any that an order of spins or orbitals brings, so the crystal may be unstable against one.", "The hull is built from a list of measured and predicted phases of these elements, in the same method. Most of those were relaxed by a learned potential and then loosely by DFT, which in a few left the potential's cell as it was.", "In our tests the cohesive energies of 22 transition metals missed by 0.4 eV per atom on average, and a compound carries its elements' errors in proportion.", "The states at the Fermi level are averaged over about 0.1 eV.", "A label such as Pd1 counts that element's sites, in the structure's order.", "The formation energy is relative to bcc Ba, fcc Sr (ferromagnetic in r²SCAN, unlike the real metal; the moments lower that metal by about 8 meV per Sr atom) and fcc Pd (ferromagnetic in r²SCAN, unlike the real metal; the moments lower that metal by about 10 meV per Pd atom).", "Our list of phases has no other structure of this formula, so none was compared."], "structure": {"cell": {"a": 4.592, "b": 4.332, "c": 11.619}, "sites": [["Ba", "2a", 0, 0, 0], ["Sr", "2b", 0.5, 0, 0.276], ["Pd", "2a", 0, 0, 0.7133], ["Pd", "2b", 0.5, 0, 0.5736]], "relaxed_in": "r²SCAN", "before_relaxation": {"source": "a calculated one from the Alexandria database", "space_group": "Amm2", "cell": {"a": 4.627, "b": 4.376, "c": 11.719}, "sites": [["Ba", "2a", 0, 0, 0], ["Sr", "2b", 0.5, 0, 0.2769], ["Pd", "2a", 0, 0, 0.7151], ["Pd", "2b", 0.5, 0, 0.5748]]}}, "values": {"formation_energy_eV_per_atom": -0.586, "energy_above_hull_meV_per_atom": 12, "cohesive_energy_eV_per_atom": 3.59, "band_gap_eV": 0.0, "states_at_fermi_level_per_eV_per_atom": 0.14, "unenhanced_sommerfeld_coefficient_mJ_per_K2_per_mol_of_atoms": 0.32, "density_g_per_cm3": 6.29, "volume_Å3_per_atom": 28.89, "magnetic_order": "none", "dimensions_of_bonding": 3, "is_polar": true, "nearest_neighbours_Å": {"Pd–Pd": 2.81, "Sr–Pd": 3.2, "Ba–Pd": 3.27}, "neighbours": {"Ba": "7 Pd (4 at 3.27, 2 at 3.29 and 1 at 3.33 Å) and 6 Sr (2 at 3.94 and 4 at 4.09 Å)", "Sr": "7 Pd (2 at 3.20, 4 at 3.24 and 1 at 3.46 Å) and 6 Ba (2 at 3.94 and 4 at 4.09 Å)", "Pd1": "2 Pd at 2.81 Å (109° apart), 4 Sr at 3.24 Å and 3 Ba (2 at 3.29 and 1 at 3.33 Å)", "Pd2": "2 Pd at 2.81 Å (109° apart), 3 Sr (2 at 3.20 and 1 at 3.46 Å) and 4 Ba at 3.27 Å"}, "lowest_mixture_of_other_formulas": [{"formula": "BaPd", "space_group": "P6_3/mmc", "share_of_atoms": 0.5, "formation_energy_eV_per_atom": -0.589, "structure_is_from": "the Materials Project"}, {"formula": "SrPd", "space_group": "Cmcm", "share_of_atoms": 0.5, "formation_energy_eV_per_atom": -0.606, "structure_is_from": "the Materials Project"}], "energy_above_that_mixture_meV_per_atom": 12}, "notes_on_the_results": {"notes": ["The relaxed crystal is itself among the listed phases, one from Alexandria.", "No lower state came from starting with parallel spins.", "It has no gap, as the valence and conduction bands overlap, by at least 0.22 eV."]}, "run_times": {"relaxation_and_ground_state": ["The learned potential PET-MAD, first guess at the structure, which DFT may not use (4 atoms): 14 s on 4 vCPUs (AMD EPYC).", "r²SCAN single point, 5 runs (4 atoms): from 10 s (270 k-points, light settings) to 17 s (270 k-points, spin-polarised, light settings) on 4 vCPUs (AMD EPYC), summing to 66 s.", "r²SCAN relaxation (4 atoms, 320 k-points, 4 steps): 32 s on 4 vCPUs (AMD EPYC).", "r²SCAN relaxation (4 atoms, 1,920 k-points, 5 steps): 29 s on 16 vCPUs (AMD EPYC).", "r²SCAN single point with band energies, 3 runs (4 atoms, 420 k-points): from 13 s (bands at 31 k-points) to 23 s (bands at 318 k-points) on 4 vCPUs (AMD EPYC), summing to 51 s.", "r²SCAN single point with band energies (4 atoms, 420 k-points, bands at 1,044 k-points): 12 s on 16 vCPUs (AMD EPYC).", "Together these used 22 vCPU-minutes."]}}